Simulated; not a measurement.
{"formula": "Mg2Ag2Sn", "space_group": "P4/mbm", "property": "plasma frequency and Fermi velocity", "method": {"name": "r²SCAN", "program": "The DFT code and BoltzTraP2 26.3.1", "known_error": "In our tests on 28 metals, its plasma frequencies missed the measured ones by 13% in the median and were mostly too high, most of all in the magnets Fe and FeSn, at 1.7 and 2.6 times the measured."}, "notes": ["BoltzTraP2 interpolated the bands from 1755 irreducible k-points. The sums over the Fermi surface are at 300 K, without spin–orbit coupling. The plasma frequency is Drude's, unscreened. All electrons are taken to have one mean free path λ, which isn't calculated. Correlations that make electrons heavier are left out."], "structure": {"cell": {"a": 7.802, "c": 3.28}, "sites": [["Mg", "4g", 0.1661, 0.6661, 0], ["Ag", "4h", 0.3705, 0.8705, 0.5], ["Sn", "2b", 0, 0, 0.5]], "relaxed_in": "r²SCAN", "starting_structure": "a calculated one from the Alexandria database"}, "values": {"plasma_frequency_eV": 6.43, "rms_fermi_velocity_1e5_m_per_s": 10.1, "resistivity_times_mean_free_path_1e-16_ohm_m2": 12.8, "lowest_plasma_frequency_eV": 6.1, "highest_plasma_frequency_eV": 7.06, "resistivity_times_mean_free_path_along_best_axis_1e-16_ohm_m2": 11.4, "resistivity_times_mean_free_path_along_worst_axis_1e-16_ohm_m2": 13.7}, "ground_state": {"method": "r²SCAN", "program": "dft", "energy_above_hull_meV_per_atom": 77, "magnetic_order": "none"}, "notes_on_the_results": {"notes": ["The plasma frequency is 6.10 eV in the ab plane and 7.06 along c, with a root mean square of 6.43. On their own k-mesh, these sums have 0.31 states per eV and atom at the Fermi level.", "The resistivity times λ is 13.7 × 10⁻¹⁶ Ω m² in the ab plane and 11.4 along c, with a harmonic mean of 12.8."]}, "run_times": {"this_property": ["r²SCAN single point with band energies (10 atoms, 216 k-points, bands at 48 k-points): 15 s on 4 vCPUs (AMD EPYC).", "r²SCAN single point with band energies, 9 runs (10 atoms, 216 k-points): from 11 s (bands at 117 k-points) to 25 s (bands at 320 k-points) on 16 vCPUs (AMD EPYC), summing to 2.8 min.", "BoltzTraP2, band interpolation and Boltzmann transport, 5 runs (10 atoms, 6 bands): from 16 s (48 irreducible k-points) to 45 s (1,755 irreducible k-points) on 4 vCPUs (AMD EPYC), summing to 1.8 min.", "Together these used 53 vCPU-minutes."]}}